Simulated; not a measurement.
{"formula": "SrSn2Se3", "space_group": "Immm", "property": "surface energy and band edges", "of": {"face": "(0 0 1)", "termination": "half a plane of SrSe, with SnSe at 2.18 Å beneath it as cut"}, "method": {"name": "r²SCAN+rVV10 on a slab, with HSE06 for the band edges that are marked so", "program": "dft", "known_error": "In our tests on ten faces, ionisation energies were on average 0.4 eV off in HSE06 and 0.8 in r²SCAN, and up to 1.1 and 1.7 too low (MgO), and seven faces' affinities 0.3 and 0.4 eV off on average, and up to 0.9 and 1.2; the surface energy is untested."}, "notes": ["The cut leaves half of one plane on each side, and a face that ends in a whole plane can have very different values.", "The cut breaks 7.6 Sn–Se (3.04 Å) and 7.6 Sr–Se (3.09 Å) bonds per nm², for the two new faces together.", "The slab is bare and stoichiometric. A learned potential (PET-OMat) chose its cut and starting positions, from which r²SCAN+rVV10 relaxed it, with its middle held. A reconstruction may have been missed.", "The values leave out spin–orbit coupling."], "caution": "Some of these results are doubtful; see the notes after them.", "values": {"surface_energy_J_per_m2": 0.59, "ionisation_energy_eV": 2.93, "electron_affinity_eV": 2.22, "ionisation_energy_hse06_eV": 3.03, "electron_affinity_hse06_eV": 2.11, "gap_at_face_eV": 0.7, "tensile_surface_stress_averaged_over_directions_N_per_m": 0.6, "outer_atoms_move_out_from_slab_middle_A": {"Sr": -0.16, "Se": -0.04}}, "structure": {"cell": {"a": 4.309, "b": 6.078, "c": 12.957}, "sites": [["Sr", "2a", 0, 0, 0], ["Sn", "4i", 0, 0, 0.3343], ["Se", "2d", 0.5, 0, 0.5], ["Se", "4j", 0.5, 0, 0.1714]], "relaxed_in": "r²SCAN+rVV10", "starting_structure": "a calculated one from the Alexandria database", "slab": {"atoms": 36, "thickness_A": 19.4, "surface_cell": {"a": 6.08, "b": 8.62, "gamma": 90.0}}}, "ground_state": {"method": "r²SCAN+rVV10", "program": "dft", "energy_above_hull_meV_per_atom": 56, "magnetic_order": "none"}, "notes_on_the_results": {"notes": ["The surface stress isn't converged with thickness: a thinner slab gives 0.4 N/m.", "Another cut of this face gives 0.46 J/m².", "The remaining notes are on the crystal's structure and ground state.", "At its size, the gap in r²SCAN+rVV10 is typically 20 to 40% too narrow, by our tests, and can be under half the real one."]}, "run_times": {"this_property": ["The learned potential PET-OMat, first guess at the structure, which DFT may not use (6 atoms): 9 s on 4 vCPUs (AMD EPYC).", "The learned potential PET-OMat, screening and relaxations of candidate slabs, 3 runs (at most 128 atoms): from 36 s (1 face) to 3.0 min (14 faces) on 16 vCPUs (AMD EPYC), summing to 4.3 min.", "r²SCAN+rVV10 relaxation in a fixed cell, 10 runs (cell with vacuum): from 13 s (12 atoms, 24 k-points, 8 steps) to 2.3 min (72 atoms, 8 k-points, 7 steps) on 16 vCPUs, summing to 8.9 min.", "r²SCAN+rVV10 single point, 12 runs: from 14 s (12 atoms, 120 k-points) to 99 s (72 atoms, 15 k-points, cell with vacuum) on 16 vCPUs (Intel Xeon), summing to 8.3 min.", "r²SCAN+rVV10 single point, 8 runs: from 17 s (6 atoms, 225 k-points) to 40 s (24 atoms, 9 k-points, cell with vacuum) on 4 vCPUs (Intel Xeon), summing to 3.6 min.", "r²SCAN+rVV10 single point with band energies, 5 runs (cell with vacuum): from 48 s (18 atoms, 35 k-points, bands at 26 k-points) to 2.8 min (72 atoms, 15 k-points, bands at 14 k-points) on 16 vCPUs (Intel Xeon), summing to 6.9 min.", "r²SCAN+rVV10 single point with band energies (6 atoms, 135 k-points, bands at 1 k-point): 10 s on 4 vCPUs (Intel Xeon).", "HSE06 single point with band energies (6 atoms, 135 k-points, bands at 8 k-points): 14 s on 16 vCPUs (AMD EPYC).", "HSE06 single point, 5 runs (cell with vacuum): from 34 s (12 atoms, 12 k-points) to 9.3 min (48 atoms, 6 k-points) on 16 vCPUs (Intel Xeon), summing to 17 min.", "Together these used 12 vCPU-hours.", "These runs were for 5 cuts of its faces together."]}}